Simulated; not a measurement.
{"material": "amorphous SiO₂/largely crystalline HfO₂ with an oxide layer of 75% Mo and 25% La", "family": "dipole layers between amorphous silica and largely crystalline hafnia", "design": {"dopant": "Mo", "codopant": "La", "share": 25}, "added_cations_1e14_per_cm2": {"La": 1.81, "Mo": 5.44}, "method": "Learned potentials made this structure. NEP89 quenched the two films, and PET-MAD relaxed them, and then, with every mass set to 25 u, melted the middle of the stack at 5000 K, held it at 3200 K for 4.5 ps, cooled it to 1400 K in 9 ps and then to 100 K, and relaxed it. r²SCAN at 500 eV (PAW, Γ point, dipole correction) then relaxed it for up to 12 steps, towards 0.12 eV/Å. Atoms tagged 0 stayed where the potentials put them, and those tagged 2 moved as one body. The undoped stacks' and crystalline oxides' values were calculated beforehand in the DFT code, with the same PAW files. A threshold shift is the vacuum step of a blank, which is the same stack with a layer of HfO₂, less this stack's.", "check_against_measurements": "This method missed its check: for six elements, differences between mean shifts were 0.32 V off, where 0.25 was allowed and predicting no change gives 0.44. That supports a large change's direction, and not its size. The other quantities are unchecked. No measured shift was compared for Mo.", "limits": "There is no silicon channel, gate metal or fixed charge, and the layer was put at the interface by hand. The potentials have no explicit long-range electrostatics. PET-MAD's energies favour large dipoles more than r²SCAN's do, so it probably exaggerates differences between layers. The slab's free faces can set its gap. The melt's height is fixed by an assumed volume for each oxide, which the added thickness mostly repeats.", "note": "This is one small glass. Its step scatters from glass to glass by 0.6 to 1.2 V, depending on the layer, so only the mean of many is a prediction. A state's shares are as the DFT code divides it among the atoms, and another division would give other shares.", "zero_of_the_shifts": "The blank only adds HfO₂ to HfO₂, which should shift nothing, yet its vacuum step lies 0.26 ± 0.05 V from that of the stack with no layer, for an unknown cause. So the zero of these shifts is unsure by about that much, and those from the blank were mostly more negative than the measured ones.", "threshold_shift_of_all_cells_V": {"mean": -0.326, "standard_error": 0.084, "cells": 125, "mean_from_the_stack_with_no_layer": -0.053}, "r2SCAN": {"vacuum_step_hafnia_less_silica_eV": -1.554, "slab_gap_eV": 2.728, "highest_filled_state_shares": {"Si": 0.0, "O": 0.96, "Hf": 0.04, "Mo": 0.0, "La": 0.0}, "lowest_empty_state_shares": {"Si": 0.0, "O": 0.35, "Hf": 0.03, "Mo": 0.62, "La": 0.0}, "threshold_shift_V": 0.01, "largest_force_left_eV_per_angstrom": 0.219, "dopants": {"La": {"effective_coordination_number": 5.37, "oxygen_bond_angstrom": 2.46, "share_of_its_oxygens_on_Si": 0.0, "share_of_its_oxygens_on_Hf": 0.64}, "Mo": {"effective_coordination_number": 3.9, "oxygen_bond_angstrom": 1.784, "share_of_its_oxygens_on_Si": 0.08, "share_of_its_oxygens_on_Hf": 0.42}}, "Si_O_Si_bridges": 47, "oxygens_on_one_Si": 2, "O_O_bonds": 0}, "structure_from_the_learned_potentials": {"cell_angstrom": [10.5, 10.5, 31.0], "elements": "Si O Si Si Si O O O O Si O O Si O O O O O Si O O Si O O Si Si O Si O Si O O O O Si O O Si O Si O O O Si Si O Si Si Si O Si O O O Si O O O O O O O O Si O O O O O Si O O Hf O Hf O O O O O O Hf O O O Hf Hf O Hf O O Hf Hf Hf O O Hf O Hf O O Hf Hf Hf O Hf O O O Hf O O Hf Hf Hf O O O O O O Hf O O Hf O O O O O O O O O O Hf O O Hf Hf O O O O O O O O O Mo Mo O O O O O O O O O La Mo Mo O O O Mo O O O Mo O La", "tags": "00001001110001000001110011011001110110111000011011000011100110111100100022121212221221212222211121112112212222112212212112211122222111111211111111111111111111111111111111111", "positions_angstrom": [[8.664, 9.329, 6.437], [10.185, 8.838, 6.376], [7.684, 6.596, 6.29], [7.259, 2.282, 8.716], [8.217, 9.591, 12.917], [2.057, 10.131, 6.358], [5.978, 1.662, 7.922], [2.743, 5.884, 11.697], [5.147, 7.399, 11.863], [2.803, 2.382, 9.26], [9.453, 3.037, 5.443], [3.985, 9.291, 7.833], [4.941, 5.082, 6.463], [10.188, 0.029, 9.581], [10.035, 4.465, 7.692], [1.264, 8.725, 8.422], [8.048, 9.364, 7.957], [1.68, 3.224, 8.489], [7.469, 8.053, 8.756], [1.509, 0.141, 15.524], [3.587, 7.352, 9.753], [1.758, 10.027, 12.441], [6.226, 5.941, 5.947], [8.746, 0.332, 5.826], [5.263, 4.321, 9.349], [4.098, 6.457, 11.028], [8.416, 2.32, 7.6], [9.25, 0.93, 10.566], [4.203, 3.127, 9.425], [5.539, 1.998, 6.376], [4.389, 0.881, 6.106], [10.424, 8.109, 10.614], [0.861, 8.798, 12.98], [7.839, 1.372, 9.922], [3.386, 0.126, 7.147], [2.287, 2.065, 10.74], [0.692, 5.013, 10.153], [2.026, 5.938, 6.31], [8.981, 0.085, 11.91], [6.094, 8.605, 11.278], [6.771, 3.716, 9.289], [6.88, 1.986, 5.454], [7.811, 8.13, 5.689], [4.512, 8.522, 9.134], [0.859, 4.606, 8.606], [10.114, 2.239, 10.981], [1.05, 2.302, 11.743], [1.22, 8.806, 6.8], [1.243, 5.234, 11.678], [5.07, 5.226, 10.648], [9.922, 4.499, 6.063], [8.8, 5.603, 5.668], [1.813, 5.718, 7.911], [5.887, 7.891, 8.616], [10.336, 7.782, 12.213], [1.215, 3.77, 12.396], [6.656, 9.461, 12.503], [4.932, 5.23, 8.067], [3.539, 5.602, 5.845], [1.916, 9.779, 10.834], [1.162, 1.018, 12.744], [0.9, 5.006, 5.547], [5.06, 9.476, 10.354], [0.712, 9.283, 9.823], [7.478, 8.202, 10.397], [8.894, 8.118, 12.849], [4.967, 3.49, 6.152], [1.839, 7.519, 6.057], [0.19, 6.231, 12.389], [8.409, 1.913, 6.029], [7.998, 6.759, 7.904], [3.024, 1.074, 8.391], [6.288, 5.22, 24.031], [7.4, 3.471, 23.741], [7.559, 0.0, 21.535], [10.121, 10.468, 23.543], [3.745, 2.51, 20.927], [7.73, 1.722, 25.555], [3.657, 8.171, 21.487], [4.921, 1.718, 25.507], [10.12, 3.464, 23.539], [3.624, 10.468, 25.13], [1.884, 5.736, 14.354], [2.152, 10.467, 23.738], [7.401, 10.473, 23.741], [9.455, 7.088, 21.447], [1.036, 1.718, 24.02], [1.98, 10.097, 20.028], [1.038, 8.718, 24.022], [2.479, 8.719, 25.552], [2.479, 1.72, 25.546], [8.876, 3.468, 25.128], [1.038, 5.217, 24.021], [9.303, 2.921, 20.112], [0.942, 8.498, 21.963], [1.062, 5.35, 21.944], [6.289, 8.722, 24.029], [9.94, 9.92, 19.261], [8.158, 10.326, 18.284], [6.149, 5.266, 21.994], [4.872, 10.471, 23.547], [2.223, 6.861, 21.093], [4.25, 5.808, 18.393], [8.875, 10.47, 25.13], [7.732, 5.219, 25.557], [0.278, 5.418, 18.859], [10.173, 1.719, 25.499], [4.922, 5.219, 25.505], [2.15, 6.968, 23.739], [6.285, 1.721, 24.03], [7.531, 6.92, 20.548], [1.787, 1.498, 17.899], [3.624, 6.967, 25.131], [3.622, 3.468, 25.13], [0.292, 10.296, 21.154], [10.119, 6.967, 23.539], [4.922, 8.718, 25.502], [9.017, 4.069, 18.258], [2.479, 5.218, 25.551], [4.908, 7.303, 19.436], [0.822, 3.618, 19.812], [8.878, 6.968, 25.13], [7.732, 8.724, 25.556], [6.198, 1.607, 21.908], [5.492, 3.53, 21.227], [1.126, 7.726, 16.273], [4.871, 6.968, 23.546], [10.174, 5.216, 25.496], [4.871, 3.468, 23.547], [2.151, 3.47, 23.734], [10.174, 8.713, 25.498], [9.316, 5.123, 20.478], [3.523, 5.184, 21.277], [6.203, 8.906, 21.935], [7.406, 3.417, 20.337], [2.097, 3.539, 21.401], [5.553, 4.665, 19.449], [7.4, 6.972, 23.746], [7.53, 5.322, 19.28], [5.466, 7.109, 21.328], [8.971, 9.035, 21.541], [6.858, 10.408, 19.742], [3.52, 3.802, 17.953], [0.349, 7.154, 20.002], [8.205, 10.195, 14.413], [9.108, 3.191, 15.517], [4.423, 1.106, 18.668], [6.693, 3.487, 16.908], [3.646, 6.246, 16.501], [3.403, 2.074, 17.656], [8.088, 7.083, 16.678], [6.838, 8.018, 15.328], [3.701, 1.648, 15.859], [8.781, 8.838, 16.927], [9.156, 1.22, 21.184], [3.498, 9.266, 16.379], [3.126, 9.948, 13.367], [6.663, 6.227, 17.52], [9.106, 6.535, 18.158], [2.332, 6.155, 19.072], [4.076, 10.492, 21.048], [1.902, 6.164, 15.979], [3.186, 10.444, 15.176], [6.333, 9.608, 17.328], [7.736, 0.931, 16.55], [5.345, 10.428, 14.834], [6.76, 9.793, 15.614], [0.937, 4.985, 16.965], [8.824, 6.176, 15.485], [8.988, 1.698, 18.492], [8.248, 2.769, 16.9], [1.211, 1.682, 21.864], [1.18, 9.519, 17.878]]}, "structure_after_r2SCAN": {"cell_angstrom": [10.5, 10.5, 31.0], "elements": "Si O Si Si Si O O O O Si O O Si O O O O O Si O O Si O O Si Si O Si O Si O O O O Si O O Si O Si O O O Si Si O Si Si Si O Si O O O Si O O O O O O O O Si O O O O O Si O O Hf O Hf O O O O O O Hf O O O Hf Hf O Hf O O Hf Hf Hf O O Hf O Hf O O Hf Hf Hf O Hf O O O Hf O O Hf Hf Hf O O O O O O Hf O O Hf O O O O O O O O O O Hf O O Hf Hf O O O O O O O O O Mo Mo O O O O O O O O O La Mo Mo O O O Mo O O O Mo O La", "tags": "00001001110001000001110011011001110110111000011011000011100110111100100022121212221221212222211121112112212222112212212112211122222111111211111111111111111111111111111111111", "positions_angstrom": [[8.664, 9.329, 6.437], [10.185, 8.838, 6.376], [7.684, 6.596, 6.29], [7.259, 2.282, 8.716], [8.249, 9.604, 12.95], [2.057, 10.131, 6.358], [5.978, 1.662, 7.922], [2.764, 5.88, 11.725], [5.16, 7.404, 11.873], [2.805, 2.383, 9.262], [9.453, 3.037, 5.443], [3.985, 9.291, 7.833], [4.941, 5.082, 6.463], [10.212, 0.024, 9.605], [10.035, 4.465, 7.692], [1.264, 8.725, 8.422], [8.048, 9.364, 7.957], [1.68, 3.224, 8.489], [7.469, 8.053, 8.756], [1.636, -0.042, 15.674], [3.591, 7.356, 9.768], [1.832, 10.049, 12.469], [6.226, 5.941, 5.947], [8.746, 0.332, 5.826], [5.263, 4.323, 9.35], [4.109, 6.462, 11.045], [8.416, 2.32, 7.6], [9.263, 0.931, 10.577], [4.203, 3.13, 9.426], [5.539, 1.998, 6.376], [4.389, 0.881, 6.106], [10.48, 8.113, 10.657], [0.948, 8.807, 13.012], [7.856, 1.374, 9.916], [3.386, 0.126, 7.147], [2.29, 2.07, 10.741], [0.708, 5.02, 10.161], [2.026, 5.938, 6.31], [8.982, 0.096, 11.921], [6.115, 8.605, 11.289], [6.77, 3.716, 9.285], [6.88, 1.986, 5.454], [7.811, 8.13, 5.689], [4.512, 8.522, 9.134], [0.859, 4.606, 8.606], [10.127, 2.24, 10.993], [1.061, 2.303, 11.756], [1.22, 8.806, 6.8], [1.262, 5.234, 11.691], [5.075, 5.235, 10.645], [9.922, 4.499, 6.063], [8.8, 5.603, 5.668], [1.813, 5.718, 7.911], [5.887, 7.891, 8.616], [10.402, 7.8, 12.261], [1.229, 3.773, 12.408], [6.692, 9.434, 12.53], [4.932, 5.23, 8.067], [3.539, 5.602, 5.845], [1.959, 9.79, 10.852], [1.187, 1.024, 12.759], [0.9, 5.006, 5.547], [5.078, 9.471, 10.356], [0.75, 9.288, 9.846], [7.489, 8.2, 10.395], [8.963, 8.148, 12.898], [4.967, 3.49, 6.152], [1.839, 7.519, 6.057], [0.255, 6.246, 12.445], [8.409, 1.913, 6.029], [7.998, 6.759, 7.904], [3.024, 1.074, 8.391], [6.27, 5.321, 24.308], [7.382, 3.571, 24.017], [7.53, 0.1, 21.764], [10.103, 10.569, 23.82], [3.763, 2.586, 21.256], [7.712, 1.822, 25.831], [3.677, 8.214, 21.571], [4.904, 1.818, 25.783], [10.102, 3.564, 23.816], [3.606, 10.568, 25.406], [2.012, 5.655, 14.681], [2.134, 10.568, 24.014], [7.384, 10.573, 24.018], [9.327, 7.17, 21.753], [1.018, 1.818, 24.297], [1.908, 10.123, 20.281], [1.02, 8.818, 24.299], [2.462, 8.819, 25.829], [2.461, 1.821, 25.822], [8.858, 3.568, 25.404], [1.02, 5.317, 24.298], [9.307, 3.026, 20.344], [1.002, 8.651, 22.265], [1.171, 5.413, 22.223], [6.271, 8.822, 24.306], [9.884, 10.026, 19.513], [8.155, 10.489, 18.464], [6.038, 5.354, 22.242], [4.854, 10.571, 23.823], [2.096, 7.039, 21.339], [4.038, 5.607, 18.976], [8.857, 10.571, 25.406], [7.714, 5.32, 25.834], [0.206, 5.591, 19.114], [10.156, 1.819, 25.776], [4.904, 5.32, 25.782], [2.132, 7.068, 24.016], [6.268, 1.822, 24.307], [7.514, 7.002, 20.838], [1.621, 1.368, 18.026], [3.606, 7.068, 25.408], [3.604, 3.568, 25.406], [0.236, 10.381, 21.39], [10.101, 7.067, 23.816], [4.904, 8.818, 25.779], [8.957, 4.214, 18.506], [2.461, 5.318, 25.828], [5.142, 7.086, 19.632], [0.805, 3.723, 20.072], [8.86, 7.069, 25.407], [7.714, 8.825, 25.833], [6.207, 1.688, 22.178], [5.554, 3.574, 21.456], [1.269, 7.694, 16.559], [4.853, 7.069, 23.823], [10.156, 5.317, 25.772], [4.853, 3.569, 23.824], [2.133, 3.57, 24.011], [10.156, 8.814, 25.775], [9.314, 5.249, 20.714], [3.481, 5.263, 21.094], [6.188, 9.016, 22.203], [7.478, 3.575, 20.721], [2.075, 3.595, 21.619], [5.616, 4.462, 19.573], [7.382, 7.072, 24.023], [7.49, 5.434, 19.492], [5.48, 7.22, 21.568], [8.966, 9.135, 21.845], [6.888, 10.48, 19.966], [3.329, 3.627, 18.371], [0.226, 7.328, 20.364], [8.286, 10.225, 14.443], [9.537, 3.297, 15.803], [4.171, 0.941, 18.984], [6.935, 3.598, 16.694], [3.667, 6.013, 16.988], [3.255, 1.935, 17.893], [8.167, 7.209, 16.848], [6.917, 8.164, 15.584], [3.73, 1.524, 16.152], [8.84, 8.98, 17.183], [9.14, 1.328, 21.439], [3.738, 9.049, 16.215], [3.202, 10.02, 13.382], [6.863, 6.226, 17.636], [9.181, 6.739, 18.403], [2.153, 6.476, 19.308], [3.937, 10.619, 21.383], [1.988, 6.088, 16.309], [3.294, 10.357, 15.243], [6.363, 9.974, 17.42], [8.017, 1.033, 16.616], [5.492, 10.572, 14.87], [6.877, 9.974, 15.716], [0.933, 4.983, 17.283], [9.016, 6.335, 15.7], [8.918, 1.849, 18.737], [8.442, 2.886, 17.014], [1.22, 1.758, 22.115], [1.077, 9.416, 18.142]]}, "run_times": ["melt and quench of 2 cells with the learned potential PET-MAD, 64 runs (173 atoms): 2,351 to 5,609 s each on 4 vCPUs (AMD EPYC, Intel Xeon).", "r²SCAN relaxation, 127 runs (173 atoms): 161 to 933 s each on 16 vCPUs (AMD EPYC, Intel Xeon).", "HSE06 single point, 4 runs (173 atoms): 524 to 1,061 s each on 16 vCPUs (AMD EPYC, Intel Xeon)."]}